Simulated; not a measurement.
{"title": "Selective deposition: MoCl₅ [molybdenum pentachloride] on a layer of the inhibitor butanal on bare C54-TiSi₂(001)", "layer": {"each_molecule_binds_by": "butanal → C₄H₇O* + H*", "molecules_in_the_full_cell": 6, "molecules_per_nm2": 3.8, "note": "The layer is taken as given here, whether or not it would form and last at a process's temperature."}, "notation": "A star marks what is bound to the surface, and an inhibitor's group is written as its formula in square brackets.", "series": [{"series": "Selective deposition: MoCl₅ [molybdenum pentachloride] on a layer of butanal on each surface", "what_changes": "the surface"}, {"series": "Selective deposition: each precursor on a layer of butanal on bare C54-TiSi₂(001)", "what_changes": "the precursor"}, {"series": "Selective deposition: MoCl₅ [molybdenum pentachloride] on a layer of each inhibitor on bare C54-TiSi₂(001)", "what_changes": "the inhibitor"}], "method": {"slab": "The slab was cut from the bulk crystal, with 4 atomic layers. The lowest 2 are held at the bulk's places. Learned potentials proposed the layer's packing. For this record DFT relaxed all but the 48 held atoms of the slab's 174 (Ti₃₂Si₆₄C₂₄H₄₈O₆), in a periodic cell of 12.55 by 12.62 Å at 98° (1.57 nm²) that is 27.5 Å high. Those atoms and that height are the full layer's.", "dft": "Plane-wave PAW DFT, with a cutoff of 540 eV (around which the plane waves fade out), a 2×2 mesh of k-points shifted from Γ by 0.5 and 0.5 of a step, Gaussian smearing of 0.2 eV and a dipole correction. Each gas is one molecule in a box, at the same cutoff. Structures were converged on r²SCAN+rVV10's own forces, to 0.05 eV/Å, or at worst 0.1, unless a doubt says otherwise, by our optimiser, in which a learned potential only chooses the next point. Each energy is then a single point with a search for lower electronic states, magnetic ones included. The values in optB88-vdW and rev-vdW-DF2 are such single points on r²SCAN+rVV10's structures, and not those methods' own minima or saddles.", "search": "The structures were proposed by the potential PET-MAD (PET-MAD-S 1.6, learned from r²SCAN without spin), with D3(BJ) added. For binding, the whole precursor was dropped on the layer from up to 32 starts, and the lowest were briefly annealed with the layer. A reaction's own start counts as bound too, unless the potential's way in to it has a hump that would hinder it. A lower start behind such a hump is noted, or listed as a reaction if it binds by over 1.8 eV. Each search's energies count from the lowest, in DFT, of a few forms of the layer alone, among them any lower one that it had itself made. These reactions were searched, unless a note says otherwise: the sort that is fastest on the clean face and up to two others, at the roomiest places that the layer leaves, and the likeliest of a few sorts of attack on the inhibitor. For each, the precursor was lowered into the layer from up to 32 starts, held with its bonds half made, and annealed. The lowest structures were climbed to saddles, or scanned along those bonds. Where the top was low, the precursor was also drawn back out by stages, to look for a higher point on its way in. DFT then converged the best path's top and its products, but didn't follow the path between them. A saddle has a negative curvature in DFT along the reacting bonds, and may have soft unstable motions besides. Where none was reached, the top is a structure that springs held, without the springs' energy, which can lie above or below the true saddle. Where the way in has a top too, the values are for the one whose free energy at 500 K is estimated to be higher, and each rate takes whichever is higher by its own method and temperature. A second learned potential also annealed some of the best structures, and its structure is used where DFT found that clearly lower. A lower pose or path, or another reaction altogether, may exist.", "warnings": "The optimiser's points go through the program's interface for dynamics, which can warn of a trajectory's energy whenever the search jumps to an unrelated structure. A real change of electronic state at a given structure shows against its single point, and is then listed as a doubt.", "states": "All of these are r²SCAN+rVV10's, unless a key names another method. An atom's number is its place in the cell, and a bonded neighbour is any atom within about 1.3 times the sum of the covalent radii, which at a saddle can be a mere contact. Energies count from the surface before the step, with any arriving gas far away. Atoms' moments are Hirshfeld's. The dipole is the whole cell's, and is positive where its positive end is on top. The room above a site is the mean distance to the inhibitors' nearest heavy atom from points 1.5, 3 and 4.5 Å above it, each counted up to 6 Å. Positions are those of the precursor and the atoms that hold it, with the vacuum along +z.", "rates": "Rates are by transition-state theory, from each named method's energies on r²SCAN+rVV10's structures, with a value for each temperature. The spread is the range of the methods' logarithms. rev-vdW-DF2 and optB88-vdW are close kin, so their agreement shows little. Gases are ideal, with their translation, rigid rotation, symmetry number and spin. Vibrations from the clean face are r²SCAN+rVV10's harmonic ones for the same sort of state without the inhibitor, so they leave out any entropy that crowding takes. Estimated vibrations come from a rule of ours, which turns a gas's rigid motions into soft vibrations and is fitted to calculated ones, so their prefactors are only typical ones. On 919 calculated states, most of them outside that fit, it misses the free energy's thermal part by 12% on average (about 13-fold in a rate at 280 °C), and by far more with bulky ligands, so it's shifted to match a like calculated state where there is one. Every site is taken to cover 0.2 nm², to match the calculated one, to ignore its neighbours and to trap each molecule that strikes it while it's empty. Desorption follows from that by detailed balance. “At once” marks a constant over kT/h, about 10¹³ s⁻¹, where this theory fails and no spread is given. A reaction's rate is how fast an unreacted site is converted for good, if that were its only reaction. A product can fall back until its by-product leaves, or until a further step uses it up, which is assumed to take a second. Only the time that a site spends unreacted is counted, so a rate can exceed that step's. The rate includes the wait for a molecule, so it can't exceed the collisions, and methods that all reach that limit may still differ on the barrier. Tunnelling, other conformers and a weakly bound molecule's free gliding are left out, so the spread isn't the whole error. These are single steps on an ideal face, and not rates of growth."}, "known_errors": ["This method's transition states missed our check against measurements: r²SCAN+rVV10 put 18 of 19, mostly of small molecules on silicon and metals, lower against the gas than experiments do, and was off by 0.38 eV on average (76% of their mean size, or 3.7 decades in a rate at 250 °C), and rev-vdW-DF2 by 0.30 eV (59%). A second check judged r²SCAN+rVV10's mean errors by pass marks that we fixed beforehand. Its measurements are mostly of small molecules, and its desorptions mostly of weakly bound ones, near 200 K. The 55 free-energy barriers to desorption from metals were 22% off, mostly too high, which passes, but is no better than guessing one value for all (rev-vdW-DF2 was 30% off, mostly too low, and misses). Without Au and Ag r²SCAN+rVV10's error is 32%, which would miss. The 31 on bare oxides and graphite were 18% off, which passes (rev-vdW-DF2 was 29% off, and misses). The 20 prefactors of desorption were 1.5 decades off, mostly too high, which only just passes, but is no better than guessing one value for all. The 16 free-energy barriers to a first reaction on metals were 26% off, mostly too low, which misses (rev-vdW-DF2 was 26% off, mostly too low, and misses). The 14 free-energy barriers to a layer's decomposition on metals were 51% off, mostly too high, which misses, and is no better than guessing one value for all (rev-vdW-DF2 was 50% off, and misses). The worst was four times too high, in a perfect layer that left its fragments no free site, and 3 more layers gave no value. The 10 chances that a precursor reacts at a collision were 4.2 decades off, too high in 8, which misses, and is no better than guessing one value for all (rev-vdW-DF2 was 4.0 decades off, too high in 8, and misses). About half of those references are our estimates from the dose that saturates a face, whereas the calculation is for its best site. The 12 chances that H₂ or CH₄ reacts at a collision with a metal were 1.6 decades off, too high in 12, which passes (rev-vdW-DF2 was 1.0 decades off, too high in 10, and passes). The 43 full layers' densities were 27% off, which misses. On metals the outcome was right for 42 of 43 molecules that react on heating, and 18 of 27 that leave whole, which misses. Another 5 of its slowest cases hadn't ended. No rate was checked for a precursor of Mo, Ru or Hf, on a native oxide, or for any precursor on a layer.", "The layer is one packing in a small periodic cell, on an ideal slab, and a missing molecule repeats in every cell. A real layer has a range of gaps, and boundaries and dirt, and can spread aside to make room. A co-reactant can also change it, as by hydrolysing a silane's remaining ligands. So these numbers don't say whether a real film grows. No barrier in a layer has been checked against a measurement.", "Forty cases on layers were searched again, from another seed and with twice the effort. In r²SCAN+rVV10, 76 bound states moved by 0.06 eV on average (5% of the binding), and three were lower by 0.2 to 0.9 eV. 126 reactions' tops moved by 0.15 eV (13% of their mean distance from the gas's level): 12 were lower by 0.2 to 1.3 eV, and 14 higher by 0.2 to 1.0. So the fastest rate at 250 °C moved over a hundredfold on 17 of 75 faces. Both searches share their potentials and their rules for sites, and can miss the same path.", "Outside the rates, energies are electronic ones, extrapolated to no smearing, with no zero-point, thermal or entropy terms and no spin–orbit coupling. They hold for this slab and coverage, and the slab's size wasn't varied for this case.", "These are calculated steps on ideal slabs, and no forecast of whether or where a film grows, even where the methods agree. A rule that we built on such steps called 22 of 50 published cases of selective deposition rightly (44%), where always saying “no selectivity” gets 25.", "The TiSi₂(001) slab isn't in its lowest form. The values here count from the slab as it was prepared, unless they say otherwise. We didn't test whether a state has taken a lower form."], "on_the_full_layer": {"the_layer_alone": {"room_above_the_roomiest_site_Å": 2.8, "work_function_eV": 3.72, "dipole_e_Å": 0.12}, "binding": {"doubts": ["Some of these results are doubtful; see the notes after them."], "value": {"quantity": "adsorption energy of the whole precursor, which is negative where it binds", "eV": {"r²SCAN+rVV10": -2.81, "optB88-vdW": -2.67, "rev-vdW-DF2": -2.53}, "agreement": "The slab's 3 methods with dispersion agree on the sign, and span 0.28 eV, or 10% of r²SCAN+rVV10's value."}, "held_by": "bonding of its Cl to the face's Ti, bonding of its Mo to the face's Si, bonding of its Mo to an inhibitor's H and bonding of its Cl to the face's Si", "shortest_distances_Å": {"its Cl to the face's Ti": 2.41, "its Mo to the face's Si": 2.68}, "height_of_its_Mo_above_the_undisturbed_layer's_highest_heavy_atom_Å": -2.8, "bader_charge_of_the_bound_molecule_e": -1.36, "changes_among_the_surface's_own_bonds": "Si81–O127 formed", "notes_on_the_results": {"doubts": ["The search moved inhibitors by up to 1.7 Å across the face, and the energies include that. No barrier to those moves was calculated, so the layer may block more than this shows."]}}, "reactions": [{"sort": "scission of its Mo–Cl bond", "equation": "MoCl₅ → MoCl₄* + Cl*", "outcome": "Its products didn't keep their bonds as DFT relaxed them."}], "not_searched": ["No further reaction was searched, since in the learned potential the precursor reacts freely with the face itself."], "rates": {"celsius": [250, 400, 550], "gas_pressure_Pa": 10, "log10_collisions_with_a_site_per_second": [4.1, 4.1, 4.0], "the_whole_molecule": {"vibrations": "estimated", "entropy_of_adsorption_J_per_mol_K_at_400_C_and_1_bar": -220, "desorption": {"log10_prefactor_per_second_at_400_C": 19.4, "arrhenius_activation_energy_eV_at_400_C": {"r²SCAN+rVV10": 2.63, "rev-vdW-DF2": 2.35, "optB88-vdW": 2.5}, "log10_rate_constant_per_second": {"r²SCAN+rVV10": [-6.0, -0.4, 3.2], "rev-vdW-DF2": [-3.3, 1.7, 4.9], "optB88-vdW": [-4.7, 0.7, 4.1], "spread": [2.7, 2.1, 1.7]}}, "log10_share_of_sites_taken_if_it_did_not_react": {"r²SCAN+rVV10": [0.0, 0.0, -0.1], "rev-vdW-DF2": [0.0, 0.0, -0.9], "optB88-vdW": [0.0, 0.0, -0.3], "spread": [0.0, 0.0, 0.8]}}}, "notes_on_the_results": {"doubts": ["No reaction with lasting products was found, which doesn't show that there is none."]}}, "on_the_layer_with_one_molecule_missing": {"the_layer_alone": {"room_above_the_roomiest_site_Å": 3.1, "work_function_eV": 3.61, "dipole_e_Å": 0.21}, "reactions": [{"sort": "scission of its Mo–Cl bond", "equation": "MoCl₅ → MoCl₄* + Cl*", "outcome": "DFT converged a saddle. That top lies below the bound precursor, so no barrier from there was found.", "doubts": ["Some of these results are doubtful; see the notes after them."], "values": [{"quantity": "energy of the saddle, from the layer and the gas apart", "eV": {"r²SCAN+rVV10": -3.25, "optB88-vdW": -3.2, "rev-vdW-DF2": -3.16}, "agreement": "The slab's 3 methods with dispersion agree on the sign, and span 0.09 eV, or 3% of r²SCAN+rVV10's value."}, {"quantity": "that top less the same reaction's on the clean face, each from its own reactants apart, in its own cell and at its own best site, which needn't be the same one", "eV": {"r²SCAN+rVV10": 4.01, "optB88-vdW": 3.6, "rev-vdW-DF2": 3.64}, "agreement": "The slab's 3 methods with dispersion agree on the sign, and span 0.41 eV, or 10% of r²SCAN+rVV10's value."}, {"quantity": "reaction energy with all the products on the surface, from the layer and the gas apart", "eV": {"r²SCAN+rVV10": -3.93, "optB88-vdW": -3.81, "rev-vdW-DF2": -3.72}, "agreement": "The slab's 3 methods with dispersion agree on the sign, and span 0.21 eV, or 5% of r²SCAN+rVV10's value."}], "states": [{"state": "the reaction's top", "energy_eV": -3.25, "lengths_Å": {"Mo162–Cl164": 3.05, "Mo162–Si93": 2.61, "Cl164–Ti75": 2.42}, "height_of_its_Mo_above_the_undisturbed_layer's_highest_heavy_atom_Å": -2.6, "bonded_neighbours_Å": {"Ti75": "C113 2.29, Cl164 2.42, 8 Si at 2.60 to 2.85", "Si93": "Si69 2.42, Si87 2.65, Si83 2.69, Ti49 2.58, Ti79 2.61, Ti77 2.66, Ti73 2.71, Mo162 2.61", "Mo162": "H109 1.72, Cl163 2.39, Cl167 2.39, Cl165 2.42, Cl166 2.50, Si83 2.50, Si93 2.61", "Cl164": "Ti75 2.42"}, "bader_charges_e": {"Ti75": 1.44, "Si93": -0.52, "Mo162": 1.28, "Cl164": -0.6}, "work_function_eV": 4.77, "dipole_e_Å": -0.79}, {"state": "the products on the surface", "energy_eV": -3.93, "lengths_Å": {"Mo162–Cl164": 4.39, "Mo162–Si93": 2.51, "Cl164–Ti75": 2.35}, "height_of_its_Mo_above_the_undisturbed_layer's_highest_heavy_atom_Å": -2.6, "bonded_neighbours_Å": {"Ti75": "C113 2.28, Cl164 2.35, 8 Si at 2.69 to 2.86", "Si93": "Si69 2.42, Si87 2.63, Si83 2.78, Mo162 2.51, Ti49 2.57, Ti77 2.64, Ti79 2.65, Ti73 2.73", "Mo162": "H109 1.79, Cl167 2.40, Cl163 2.41, Cl166 2.43, Cl165 2.44, Si83 2.42, Si93 2.51", "Cl164": "Ti75 2.35"}, "bader_charges_e": {"Ti75": 1.48, "Si93": -0.5, "Mo162": 1.19, "Cl164": -0.61}, "moments_muB": {"cell": 0.96, "Ti75": -0.01, "Si93": 0.0, "Mo162": 0.83, "Cl164": 0.0}, "work_function_eV": 5.0, "dipole_e_Å": -0.98}], "positions_Å": {"the reaction's top": "Ti73 13.11 2.55 12.57; Ti75 9.36 5.41 12.49; Ti79 13.97 7.10 12.54; Si83 12.17 4.96 12.35; Si93 14.84 4.63 12.42; H109 12.15 3.62 14.27; Mo162 13.34 4.82 14.56; Cl163 12.67 4.63 16.84; Cl164 10.47 5.85 14.60; Cl165 15.59 5.11 15.39; Cl166 14.13 2.45 14.78; Cl167 13.18 7.19 14.82"}, "notes_on_the_results": {"doubts": ["Its saddle wasn't followed down to the reactants and the products.", "The search moved inhibitors by up to 2.1 Å across the face, and the energies include that. No barrier to those moves was calculated, so the layer may block more than this shows.", "Bonds that the equation doesn't show have changed in the reaction's top (Si83–H109 parted), and its energy includes that."]}}], "not_searched": ["No further reaction was searched, since in the learned potential the precursor reacts freely with the face itself."], "rates": {"celsius": [250, 400, 550], "gas_pressure_Pa": 10, "log10_collisions_with_a_site_per_second": [4.1, 4.1, 4.0], "the_whole_molecule": {"vibrations": "estimated", "entropy_of_adsorption_J_per_mol_K_at_400_C_and_1_bar": -220, "log10_share_of_sites_taken_if_it_did_not_react": {"r²SCAN+rVV10": [0.0, -0.4, -3.0], "rev-vdW-DF2": [-0.3, -3.4, -5.6], "optB88-vdW": [0.0, -1.3, -3.9], "spread": [0.3, 3.0, 2.6]}}, "reactions": [{"equation": "MoCl₅ → MoCl₄* + Cl*", "vibrations": "from the clean face and estimated", "over_its_transition_state_from_the_bound_molecule": {"log10_rate_constant_per_second": {"r²SCAN+rVV10": ["at once", "at once", "at once"], "rev-vdW-DF2": ["at once", "at once", "at once"], "optB88-vdW": ["at once", "at once", "at once"]}}, "log10_reverse_rate_constant_per_second": {"r²SCAN+rVV10": [4.7, 6.2, 7.1], "rev-vdW-DF2": [5.9, 7.1, 7.8], "optB88-vdW": [5.4, 6.7, 7.6], "spread": [1.2, 0.9, 0.7]}, "log10_chance_that_a_colliding_molecule_reacts_before_it_leaves": {"r²SCAN+rVV10": [0.0, 0.0, 0.0], "rev-vdW-DF2": [0.0, 0.0, 0.0], "optB88-vdW": [0.0, 0.0, 0.0], "spread": [0.0, 0.0, 0.0]}, "log10_rate_per_site_per_second": {"r²SCAN+rVV10": [4.1, 4.1, 4.0], "rev-vdW-DF2": [4.1, 4.1, 4.0], "optB88-vdW": [4.1, 4.1, 4.0], "spread": [0.0, 0.0, 0.0]}}]}}, "notes_on_the_results": {"doubts": ["This four-layer slab takes a slight (2×1) distortion, which is calculated and not a measured one."]}, "run_times": ["annealing of the layer with the learned potential PET-MAD and D3(BJ), 2 runs (161 to 174 atoms): 434 to 641 s each on 16 vCPUs (AMD EPYC, Intel Xeon).", "search for the precursor's poses on the layer with the learned potential PET-MAD and D3(BJ), 2 runs (167 to 180 atoms): 863 to 1,008 s each on 16 vCPUs (AMD EPYC).", "search for the precursor's reaction in the layer with the learned potential PET-MAD and D3(BJ), 2 runs (167 to 180 atoms): 2,405 to 5,060 s each on 16 vCPUs (AMD EPYC).", "r²SCAN+rVV10 relaxation of a molecule in the DFT code, with the learned potential PET-MAD choosing the steps (6 atoms): 104 s on 8 vCPUs (AMD EPYC).", "r²SCAN+rVV10 single point of a molecule in the DFT code, with a search for lower electronic states (6 atoms): 59 s on 8 vCPUs (AMD EPYC).", "r²SCAN+rVV10 relaxation, with the learned potential PET-MAD choosing the steps, 12 runs (161 to 180 atoms): 72 to 1,685 s each on 16 vCPUs (AMD EPYC, Intel Xeon).", "anneals by molecular dynamics, and relaxations with a learned potential, and not DFT, 6 runs (167 to 180 atoms): 52 to 164 s each on one shared H100.", "r²SCAN+rVV10 single point, with a search for lower electronic states, 9 runs (161 to 180 atoms): 416 to 2,045 s each on 16 vCPUs (AMD EPYC, Intel Xeon).", "r²SCAN+rVV10 search for a saddle in the DFT code, with the learned potential PET-MAD choosing the steps, 2 runs (167 to 180 atoms): 3,468 to 3,973 s each on 16 vCPUs (AMD EPYC, Intel Xeon).", "rev-vdW-DF2 single point, with a search for lower electronic states, 9 runs (161 to 180 atoms): 312 to 1,111 s each on 16 vCPUs (AMD EPYC, Intel Xeon).", "optB88-vdW single point, with a search for lower electronic states, 9 runs (161 to 180 atoms): 206 to 1,094 s each on 16 vCPUs (AMD EPYC, Intel Xeon).", "rev-vdW-DF2 single point of a molecule in the DFT code, with a search for lower electronic states (6 atoms): 35 s on 8 vCPUs (AMD EPYC).", "optB88-vdW single point of a molecule in the DFT code, with a search for lower electronic states (6 atoms): 36 s on 8 vCPUs (AMD EPYC)."]}